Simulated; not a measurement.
{"formula": "PuHBr2", "space_group": "P6_3/mmc", "property": "a calculation that gave no result", "of": {"calculation": "the phonons' Boltzmann equation", "settings": {"functional": "r2SCAN", "temperature": 300, "grain": 100}}, "method": {"name": "the phonons' Boltzmann equation, for the crystal as relaxed in r²SCAN+rVV10", "program": "dft"}, "notes": ["The remaining notes are on the crystal's structure and ground state.", "A partly filled 5f shell has several states in r²SCAN, and a calculation can end in one that is up to 0.1 eV per atom above the lowest, with another gap and another ranking of the magnetic orders.", "r²SCAN puts the filled 5f levels of plutonium too high and the empty ones too low, so the real gap may be much wider than r²SCAN's, as it was by 1.5 to 2 eV in our tests of three dioxides.", "With spin–orbit coupling a gap in r²SCAN+rVV10 is usually too narrow, so it needn't be nearer the real one than the gap without.", "r²SCAN+rVV10 can choose the wrong magnetic order, or give one to a crystal that really has none."], "caution": "The crystal's structure or ground state is in some doubt; see the notes after the results.", "structure": {"cell": {"a": 3.937, "c": 13.955}, "sites": [["Pu", "2b", 0, 0, 0.25], ["H", "2c", "1/3", "2/3", 0.25], ["Br", "4f", "1/3", "2/3", 0.6112]], "relaxed_in": "r²SCAN+rVV10", "starting_structure": "a calculated one, made by putting other elements into a structure from the Materials Project or the Crystallography Open Database and relaxing it with the learned potential PET-OMat"}, "ground_state": {"method": "r²SCAN+rVV10", "program": "dft", "energy_above_hull_meV_per_atom": 0, "magnetic_order": "antiferromagnetic", "kind_of_order_is_decided_in_this_method": false}, "notes_on_the_results": {"notes": ["The conductivity isn't settled, since in 1 of the first 2 pairs of displaced supercells the electrons settled with other magnetic moments than the crystal's at rest.", "The remaining notes are on the crystal's structure and ground state.", "The ground state's moments on plutonium are the spins alone, without the orbital moments that spin–orbit coupling brings. The real moments on plutonium, and their order, may be quite different, or they may vanish.", "The magnetic order is undecided, since the lowest states are too close to rank with confidence.", "In its magnetic order, a distortion shifts atoms by up to 0.03 Å, which is averaged out in the structure that is given."]}, "run_times": {"this_calculation": ["Drawing of randomly displaced supercells: 1 s on 4 vCPUs (AMD EPYC).", "r²SCAN+rVV10 single point, with its SCF unconverged, 4 runs (spin-polarised): from 12 min (96 atoms, 4 k-points) to 43 min (160 atoms, 1 k-point) on 16 vCPUs, summing to 1.8 h.", "r²SCAN+rVV10 single point, 2 runs (160 atoms, 1 k-point, spin-polarised): 1.9 to 4.4 h each on 16 vCPUs.", "r²SCAN+rVV10 single point (96 atoms, 4 k-points, spin-polarised): 2.4 h on 32 vCPUs (Intel Xeon).", "r²SCAN+rVV10 single point, unfinished (96 atoms, 4 k-points, spin-polarised): 5.0 h on 32 vCPUs (Intel Xeon).", "Together these used 365 vCPU-hours."]}}